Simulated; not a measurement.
{"formula": "Mg4TiN4", "space_group": "P-1", "property": "point defect", "of": {"defect": "Al on Mg's site", "site": ["Mg", "2i", 0.2548, 0.7401, 0.5028]}, "method": {"name": "r²SCAN supercell at one k-point, searched from several starting structures in PBEsol, corrected for its size, and set against HSE06's band edges", "program": "VASP 6.6.1, with our DFT code for the band edges and the permittivity, and pydefect 0.10.1 for the correction"}, "notes": ["Aligned by the mean electrostatic potential, HSE06's valence-band top lies 0.58 eV below r²SCAN's, and its conduction-band bottom 0.01 eV below r²SCAN's, whose gap is 2.22 eV with the supercell's settings. Unless it is said below, a deep level stays put while those edges move, so its depth changes by that edge's shift.", "The remaining notes are on the crystal's structure and ground state.", "The gap in r²SCAN is typically 20 to 30% too narrow, by our tests."], "caution": "Some of these results are doubtful; see the notes after them.", "structure": {"cell": {"a": 5.424, "b": 5.443, "c": 8.218, "alpha": 70.68, "beta": 83.59, "gamma": 68.87}, "sites": [["Mg", "2i", 0.2267, 0.3235, 0.2957], ["Mg", "2i", 0.2366, 0.5549, 0.9259], ["Mg", "2i", 0.242, 0.9793, 0.0867], ["Mg", "2i", 0.2548, 0.7401, 0.5028], ["Ti", "2i", 0.2222, 0.1072, 0.7301], ["N", "2i", 0.0063, 0.9148, 0.696], ["N", "2i", 0.01, 0.309, 0.8792], ["N", "2i", 0.3404, 0.3196, 0.5267], ["N", "2i", 0.4929, 0.8088, 0.8915]], "relaxed_in": "r²SCAN", "starting_structure": "a calculated one from the Materials Project"}, "values": {"host_band_gap_eV": 2.78, "stable_charges": [1, 0], "transition_levels": [{"charges": "+1/0", "above_valence_band_eV": 2.74, "below_conduction_band_eV": 0.04, "kind": "shallow donor"}], "formation_energy_with_fermi_level_at_valence_band_top_eV": {"+1": -1.67, "0": 1.07}, "formation_energy_with_fermi_level_in_mid_gap_eV": -0.28, "growth_for_these_energies": {"favours_the_defect": "most", "chemical_potentials_from_elements_at_0_K_eV": {"Al": -0.96, "Mg": 0.0}, "in_equilibrium_with": ["the phases into which the crystal would decompose, in its place", "elemental Mg", "solid Mg₃N₂ from the Materials Project", "solid AlN from the Materials Project"]}}, "ground_state": {"method": "r²SCAN", "program": "our DFT code", "energy_above_hull_meV_per_atom": 34, "magnetic_order": "none"}, "notes_on_the_results": {"notes": ["Charges from +1 to −1 were calculated, in a supercell of 72 atoms whose images lie 10.2 Å apart. There, at one mean-value k-point, away from Γ, VASP relaxed 13 defect structures with PBEsol, and then, with r²SCAN, the best at each charge that the defect held. A relaxation stops, often at its first step in the second functional, once it is predicted to gain under 4 meV more in the first or 8 meV in the second, and that gain is counted. One that runs out of steps may have up to 50 meV left. The size correction (after Kumagai and Oba) uses a static permittivity of 11.7 to 13.0 by axis. Of three sites it is on the one that is lowest at a charge of +1, by 0.43 and 0.59 eV in PBEsol. Its other charges were started only there, and on another site its levels may differ. Of the four sites that Mg has, only three were calculated.", "The level (+1/0) is shallow: no deeper state of its electron was found by a search that began in PBEsol, and a hydrogen-like model with a calculated band mass of 0.48 free-electron masses binds it by roughly 0.043 eV.", "At a charge of +1, it has 4 N at 1.91 to 2.00 Å, where Mg had 4 N at 2.10 to 2.20 Å.", "These energies put the crystal 34 meV per atom above its competing phases of other formulas, so it is taken as level with them, which narrows the chemical potentials' range or fixes them.", "At a charge of −1 the extra electrons spread widely from each of the search's usual starting structures that settled in PBEsol, whose conduction band lies too low. So four distorted starting structures were relaxed again at a k-point where that band lies 0.61 eV higher. The lowest structure that kept those electrons localised was relaxed in r²SCAN at the usual k-point, and kept them there too.", "With the Fermi level at the valence-band top, the formation energy is 5.83 eV at a charge of −1. By these runs that charge is never stable, and in a larger cell the defect may not keep it.", "N₂ is taken as no richer than at 1000 K and 1 bar, and all else is at 0 K. With the Fermi level less than 1.67 eV above the valence-band top its energy is below zero, so it would form until it had pushed the Fermi level back.", "Only the nearest neighbours are listed, so longer bonds may be left out. HSE06 often makes so wide a gap too narrow, by a few tenths of an eV or, in the widest, by over 2 eV, so levels may lie further from one edge or both than is given, and one just inside the true gap may be missed. The edges' error also passes into the formation energies of charged states, and of those with a shallow or localised carrier."], "on_the_method": {"known_error": "Twenty donors' levels were 0.15 eV from measured ones on average, but the seven deeper than 0.1 eV were 0.4 off and the worst 1.4; formation energies were 0.5 eV off for Schottky and Frenkel pairs, nearly all in halides, and a like calculation of neutral oxygen vacancies was 0.8 eV off."}}, "run_times": {"this_property": ["Our DFT code, r²SCAN single point (18 atoms, 60 k-points): 14 s on 4 vCPUs (Intel Xeon 6975P-C).", "Our DFT code, HSE06 single point with band energies (18 atoms, 60 k-points, bands at 1 k-point): 93 s on 16 vCPUs (Intel Xeon).", "Our DFT code, r²SCAN single point with band energies (18 atoms, 120 k-points, bands at 4 k-points): 26 s on 4 vCPUs (Intel Xeon Platinum 8488C).", "Our DFT code, r²SCAN DFPT Γ-point phonons, permittivity and Born charges with their ground state (18 atoms, 75 k-points, further k-points of its own for the field's response): 61 s on 16 vCPUs (AMD EPYC).", "pydefect, finite-size charge corrections, 13 runs: 3 to 4 s each on 4 vCPUs (AMD EPYC), summing to 42 s.", "Its runs, timed or not, include those on the perfect crystal, and any on an element, but not those behind its hull of competing phases."]}}